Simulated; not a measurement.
{"formula": "Mn3TiO6", "space_group": "P1", "property": "orbital make-up of the electronic states", "method": {"name": "r²SCAN+U (U = 1.7 eV on Mn and 1.4 eV on Ti), with Löwdin's projections of the states", "program": "our DFT code", "known_error": "In our tests on eleven compounds of Cr to Ni, VASP's U, which acts on other orbitals than our DFT code's, gave the d states 1 to 9 points more of the valence edge, in one made the lowest empty state another band's, and moved the d states' centre up by up to 0.4 eV and the anion's p down by up to 0.6 in the five where those were compared, while another choice of orbitals often changes a share by 10 to 60% of itself."}, "notes": ["Our DFT code projects the states on free atoms' orbitals, made orthogonal by Löwdin's method, and our own script averages over energy, so counts and shares are approximate.", "A shell's centre is the mean energy of the middle 80% of its filled states, over all its element's atoms, and its marks are the means around their 10% and 90% points. Its count includes its share of the bonds, so a formally empty shell has one too.", "What a shell has below the lowest energy that is counted, as in the 2s bands of N, O and F, is left out, so its count can be short.", "Energies are from the valence-band top, and states are counted down to −12 eV. A shell may have gaps between its marks, so its centre is a mean and needn't be a level. Weight in a distant band can pull a mark far out, and the centre too.", "The U lowers the filled states of the shell that it acts on and raises the empty ones, so these figures depend on its size.", "The shares of the highest filled and the lowest empty state are means over any states that are degenerate with them. Those within 0.3 eV can differ, since a flatter band nearby can outweigh that state.", "The rest of the states lies in shells that aren't named, such as most elements' outer s, or in no orbital, as between the atoms. Most metals' empty p shells aren't projected on, so their neighbours' counts and shares take in part of that weight.", "The remaining notes are on the crystal's structure and ground state.", "In our tests on oxides, the gap in r²SCAN with a U missed measured ones by 0.5 eV on average, and was about as often too wide as too narrow.", "r²SCAN+U can choose the wrong magnetic order, or give one to a crystal that really has none.", "With a U, an order of the d orbitals can distort a crystal far more than it really does."], "caution": "The crystal's structure or ground state is in some doubt; see the notes after the results.", "values": {"filled_shells": {"Mn 3d": {"electrons_per_atom": 5.0, "centre_eV": -3.79, "lower_mark_eV": -6.3, "upper_mark_eV": -1.2}, "Ti 3d": {"electrons_per_atom": 1.9, "centre_eV": -4.79, "lower_mark_eV": -6.4, "upper_mark_eV": -2.1}, "O 2p": {"electrons_per_atom": 5.1, "centre_eV": -4.14, "lower_mark_eV": -6.3, "upper_mark_eV": -1.8}}, "shares_within_0.3_eV_of_the_valence_band_top_percent": {"O 2p": 49, "Mn 3d": 45, "Ti 3d": 2, "the rest": 3}, "shares_within_0.3_eV_of_the_conduction_band_bottom_percent": {"Mn 3d": 49, "O 2p": 36, "Ti 3d": 8, "the rest": 7}, "shares_of_the_highest_filled_state_percent": {"O 2p": 53, "Mn 3d": 44, "Ti 3d": 1, "the rest": 2}, "shares_of_the_lowest_empty_state_percent": {"Mn 3d": 51, "O 2p": 30, "Ti 3d": 11, "the rest": 8}, "other_spins_edge_below_the_valence_band_top_eV": 2.08, "other_spins_edge_above_the_conduction_band_bottom_eV": 1.62, "top_and_bottom_have_opposite_spins": false}, "structure": {"cell": {"a": 6.001, "b": 6.006, "c": 6.075, "alpha": 93.05, "beta": 91.7, "gamma": 91.95}, "sites": [["Mn", "1a", 0, 0, 0], ["Mn", "1a", 0.1125, 0.1483, 0.5004], ["Mn", "1a", 0.2653, 0.6188, 0.8072], ["Mn", "1a", 0.4765, 0.3258, 0.1616], ["Mn", "1a", 0.5952, 0.8406, 0.2829], ["Mn", "1a", 0.7535, 0.5136, 0.6513], ["Ti", "1a", 0.0364, 0.5776, 0.2371], ["Ti", "1a", 0.5455, 0.0715, 0.7313], ["O", "1a", 0.1025, 0.2783, 0.1261], ["O", "1a", 0.144, 0.5069, 0.5248], ["O", "1a", 0.2282, 0.9957, 0.775], ["O", "1a", 0.3358, 0.6624, 0.117], ["O", "1a", 0.4132, 0.1157, 0.4198], ["O", "1a", 0.4971, 0.3969, 0.8115], ["O", "1a", 0.5959, 0.7785, 0.628], ["O", "1a", 0.6526, 0.0451, 0.0196], ["O", "1a", 0.739, 0.5097, 0.3112], ["O", "1a", 0.8365, 0.2064, 0.6467], ["O", "1a", 0.9594, 0.6761, 0.9139], ["O", "1a", 0.9754, 0.8925, 0.3035]], "relaxed_in": "r²SCAN+U (U = 1.7 eV on Mn and 1.4 eV on Ti)", "starting_structure": "a calculated one from the Alexandria database"}, "ground_state": {"method": "r²SCAN+U", "program": "our DFT code", "energy_above_hull_meV_per_atom": 74, "magnetic_order": "ferromagnetic"}, "notes_on_the_results": {"notes": ["The remaining notes are on the crystal's structure and ground state.", "The crystal's relaxation began in space group R-3 with 20 atoms in the primitive cell, and didn't keep that symmetry.", "The gap depends on the magnetic order: on the k-points of the final runs in r²SCAN+U, an order with opposed spins at +7.5 meV per Mn has a gap about 0.3 eV wider than the given order's.", "The electrons with a U may settle in several states, and this is the lowest that a search found in this cell."]}, "run_times": {"this_property": ["Our DFT code, r²SCAN+U single point with density of states (20 atoms, 5×5×5 k-mesh, 900-point k-mesh for the density of states, spin-polarised): 11 min on 16 vCPUs (AMD EPYC)."]}}